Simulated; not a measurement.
{"formula": "CsLi2LaI6", "space_group": "R-3", "property": "effective masses", "method": {"name": "r²SCAN+rVV10 without spin–orbit coupling or phonons, as the bare bands' conductivity masses, averaged over each edge's carriers at 300 K", "program": "The DFT code and BoltzTraP2 26.3.1"}, "notes": ["A carrier's mass is the harmonic mean over directions.", "The distance to the next band is the least at one k-point, among the states within 0.1 eV of the edge.", "A density-of-states mass gives the effective density of states at 300 K, and can lie under the conductivity mass where a band isn't parabolic.", "Spin–orbit coupling on its heavy atoms can change the masses markedly.", "Spin–orbit coupling splits a degenerate valence top, and can make the holes' density-of-states mass lighter.", "Values are capped at 50 mₑ. A heavier mass is only rough, and the interpolation's noise can make it far too light.", "Coordinates of k are in the reciprocal axes of the conventional cell.", "The remaining notes are on the crystal's structure and ground state.", "The gap of a halide in r²SCAN+rVV10 is typically 25 to 35% too narrow, by our tests.", "With spin–orbit coupling a gap in r²SCAN+rVV10 is usually too narrow, so it needn't be nearer the real one than the gap without."], "caution": "Some of these results are doubtful; see the notes after them.", "structure": {"cell": {"a": 7.612, "c": 27.587}, "sites": [["Cs", "3a", 0, 0, 0], ["Li", "6c", 0, 0, 0.1673], ["La", "3b", 0, 0, 0.5], ["I", "18f", 0.0052, 0.3492, 0.4369]], "relaxed_in": "r²SCAN+rVV10", "starting_structure": "a calculated one from the Alexandria database"}, "values": {"electron_mass_mₑ": "over 50", "electron_masses_by_direction_mₑ": {"in the ab plane": "over 50", "along c": "over 50"}, "electron_density_of_states_mass_mₑ": 40, "effective_density_of_conduction_states_at_300_K_per_cm3": 6.3e+21, "conduction_bottom_at": "zone-boundary point k = (0, 0.5, 1)", "distance_to_the_next_conduction_band_eV": 0.02, "hole_mass_mₑ": 2.4, "hole_masses_by_direction_mₑ": {"in the ab plane": 1.6, "along c": "over 50"}, "hole_density_of_states_mass_mₑ": 5.2, "effective_density_of_valence_states_at_300_K_per_cm3": 3e+20, "valence_top_at": "Γ", "distance_to_the_next_valence_band_eV": 0.0}, "ground_state": {"method": "r²SCAN+rVV10", "program": "dft", "energy_above_hull_meV_per_atom": 50, "magnetic_order": "none"}, "notes_on_the_results": {"notes": ["The conduction band comes within 0.02 eV of its bottom at Γ too.", "Electrons, whose edge lies at the zone-boundary point k = (0, 0.5, 1): 280 mₑ in the ab plane and 1600 along c, with a harmonic mean of 380. Their band comes within 0.02 eV of that edge at Γ, where the gap counts as direct. Their density-of-states mass, with all bands and valleys, is 39.8 mₑ. At the edge's own wavevector, the next band lies 0.05 eV higher. Among the states within 0.1 eV of the edge, that vertical distance falls to about 0.02 eV.", "Holes, whose edge lies at Γ: 1.57 mₑ in the ab plane and 340 along c, with a harmonic mean of 2.36. Their density-of-states mass, with all bands and valleys, is 5.21 mₑ. Two bands meet at the edge, to within 5 meV.", "HSE06 puts a band edge in another valley, so the masses may differ from these."], "on_the_method": {"known_error": "We have no test on bands as narrow as its electrons', whose masses depend strongly on the functional, and whose real carriers often hop as small polarons, while in our tests the holes' masses of nine semiconductors were 13% off HSE06's."}}, "run_times": {"this_property": ["r²SCAN+rVV10 single point with band energies, 5 runs (10 atoms, 25 k-points): from 13 s (bands at 35 k-points) to 36 s (bands at 320 k-points) on 16 vCPUs, summing to 1.8 min.", "r²SCAN+rVV10 single point with band energies (10 atoms, 25 k-points, bands at 1 k-point): 8 s on 4 vCPUs (Intel Xeon).", "BoltzTraP2, band interpolation and Boltzmann transport (10 atoms, 17 bands, 387 irreducible k-points): 8 s on 4 vCPUs (AMD EPYC).", "Together these used 29 vCPU-minutes."]}}